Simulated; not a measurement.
{"formula": "CaCu2Ge", "space_group": "P6_3/mmc", "property": "relaxed structure and formation energy", "method": {"name": "r²SCAN", "program": "dft", "known_error": "On alloys and other crystals with few anions or none in our tests, it missed measured formation enthalpies by 0.05 eV per atom and volumes by 1.5% on average. Its competing phases and elements may have used any of our builds. Put on one zero, their energies agreed within 0.13 meV per atom in nine of ten, but about one magnetic run in fifty ended in another state."}, "notes": ["A learned potential took the relaxation's first steps, and DFT finished it. No distortion of lower symmetry was looked for, except any that an order of spins or orbitals brings, so the crystal may be unstable against one.", "The hull is built from a list of measured and predicted phases of these elements, in the same method. Most of those were relaxed by a learned potential and then loosely by DFT, which in a few left the potential's cell as it was.", "In our tests the cohesive energies of 22 transition metals missed by 0.4 eV per atom on average, and a compound carries its elements' errors in proportion.", "The states at the Fermi level are averaged over about 0.1 eV.", "The formation energy is relative to fcc Ca, fcc Cu and diamond Ge.", "Our list of phases has no other structure of this formula, so none was compared."], "structure": {"cell": {"a": 4.151, "c": 9.857}, "sites": [["Ca", "2c", "1/3", "2/3", 0.25], ["Cu", "4f", "1/3", "2/3", 0.5469], ["Ge", "2a", 0, 0, 0]], "relaxed_in": "r²SCAN", "before_relaxation": {"source": "a calculated one from the Alexandria database", "space_group": "P6_3/mmc", "cell": {"a": 4.205, "c": 9.869}, "sites": [["Ca", "2c", "1/3", "2/3", 0.25], ["Cu", "4f", "1/3", "2/3", 0.5497], ["Ge", "2a", 0, 0, 0]]}}, "values": {"formation_energy_eV_per_atom": -0.305, "energy_above_hull_meV_per_atom": 82, "cohesive_energy_eV_per_atom": 3.74, "band_gap_eV": 0.0, "states_at_fermi_level_per_eV_per_atom": 0.31, "unenhanced_sommerfeld_coefficient_mJ_per_K2_per_mol_of_atoms": 0.72, "density_g_per_cm3": 5.41, "volume_Å3_per_atom": 18.39, "magnetic_order": "none", "dimensions_of_bonding": 3, "is_polar": false, "nearest_neighbours_Å": {"Cu–Ge": 2.44, "Ca–Cu": 2.93}, "neighbours": {"Ca": "8 Cu (2 at 2.93 and 6 at 3.12 Å) and 6 Ge at 3.44 Å", "Cu": "3 Ge at 2.44 Å, 3 Cu at 2.57 Å and 4 Ca (1 at 2.93 and 3 at 3.12 Å)", "Ge": "6 Cu at 2.44 Å and 6 Ca at 3.44 Å [distorted icosahedron]"}, "lowest_mixture_of_other_formulas": [{"formula": "CaCuGe", "space_group": "Pnma", "share_of_atoms": 0.75, "formation_energy_eV_per_atom": -0.515, "structure_is_from": "the Materials Project"}, {"formula": "Cu", "share_of_atoms": 0.25}], "energy_above_that_mixture_meV_per_atom": 82}, "notes_on_the_results": {"notes": ["No lower state came from starting with parallel spins. The first, coarse run had moments, which died in the relaxation."]}, "run_times": {"relaxation_and_ground_state": ["The learned potential PET-MAD, first guess at the structure, which DFT may not use (8 atoms): 12 s on 4 vCPUs (AMD EPYC).", "r²SCAN single point, 5 runs (8 atoms): from 8 s (324 k-points, light settings) to 14 s (324 k-points, spin-polarised, light settings) on 4 vCPUs (AMD EPYC), summing to 53 s.", "r²SCAN relaxation (8 atoms, 324 k-points, spin-polarised, 6 steps): 11 s on 16 vCPUs (AMD EPYC).", "r²SCAN single point with band energies (8 atoms, 400 k-points, bands at 138 k-points): 22 s on 4 vCPUs (AMD EPYC).", "Together these used 8.7 vCPU-minutes."]}}